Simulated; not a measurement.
{"molecule": "GeCl3(OH)", "what": "The cross section and rate for the ionisation of trichloro(hydroxy)germane by electrons, with its polarisability, in the gas", "formula": "HCl3GeO", "ligands": {"OH": "hydroxo"}, "about": "Each species is calculated as one molecule in vacuum, in its lowest form found. Molecules are chosen to fill series, and some have never been made.", "series": ["The ions of MCl3(OH), in the gas", "The ions of Ge(OH)X3, in the gas", "The ions of GeCl3X, in the gas", "The ions of GeClₙ(OH), in the gas", "The ions of GeCl₄₋ₙ(OH)ₙ, in the gas"], "method": {"structure": "The lowest form found of the neutral, a singlet, from starts that the learned potential OrbMol-v2 proposed. It was relaxed in ωB97X-D3(BJ), in PySCF.", "cross_section": "The binary-encounter-Bethe (BEB) model of Kim and Rudd (Phys. Rev. A 50, 3954), a formula with no fitted constant, on the binding and kinetic energies of Hartree–Fock orbitals from PySCF 2.15.1. Those are in def2-TZVP. The level with the largest share (83%) of the orbital that ωB97X-D3(BJ)'s ion lacks is moved to ωB97M-V's vertical ionisation energy, as is any that lies above that, and the others keep Hartree–Fock's energies, which are often too deep. The rates depend strongly on those levels, so they're rougher than the peak. It's the total over all the ions that a collision gives, but leaves out excitation followed by autoionisation. Orbitals of like energies are listed together. Atoms beyond Ne have that basis uncontracted, and SBKJC core potentials, after Huo and Kim (Chem. Phys. Lett. 319, 576). Ionisation from those cores is left out.", "on_G₀W₀'s_levels": "The same sum, on ωB97X-D3(BJ)'s orbitals in that basis, with their binding energies from PySCF's G₀W₀ (density-fitted, by analytic continuation), and with no level moved. Each estimates a band of the photoelectron spectrum, without spin–orbit coupling, though beyond about 20 eV a real band often breaks up into satellites. Levels that DFT puts deeper than 40 eV only keep DFT's energies, and are marked so. A level's make-up is Löwdin's, in the free atoms' orbitals.", "dipole_and_polarisability": "ωB97M-V without its VV10 term, in PySCF, with all electrons in x2c-TZVPPall and diffuse functions. The polarisability is the electronic part alone, from the dipole in small static fields."}, "checks_against_measurements": ["On 13 measured peak cross sections of main-group molecules (etchants, CO2 and halides of Si, Ga, Ge and Sn), BEB on Hartree–Fock's levels is off by a mean of 1.54 Å² (20.6%), and it misses the limits that were set beforehand (20% in values, 50% in their differences, and 85% of those with the right sign). Its mean signed error is -9.8%, and its largest is 3.71 Å². Its differences between related molecules are 38% off, and 10 of the 11 that are clearly not zero have the right sign. On those 13, BEB on G₀W₀'s levels is off by 22.7%, and misses the limits too. On 7 more (alcohols, oxides of nitrogen and C2H2), which are too few to judge, the two are off by 12.5% and 20.6%, or 16.1% and 19.5% with a rough value for SiMe4.", "The rates, and the cross sections away from the peak, aren't checked.", "On 240 measured photoelectron bands up to 20 eV, of 50 small closed-shell molecules with no metal (matched in order), G₀W₀ is off by a mean of 0.24 eV (1.6%) and at most 1.0 eV, which passes the limit of 3% that was set beforehand. On 58 measured first bands of closed shells, many with heavy atoms, G₀W₀ is off by a mean of 0.15 eV (1.3%) and at most 0.5 eV, which passes the limit of 3% that was set beforehand. Radicals' aren't checked.", "On 16 measured polarisabilities (of hydrides, halides, three metallocenes and OsO4), ωB97M-V is off by a mean of 0.31 Å³ (3.6%), which passes the limit of 6% that was set beforehand, as do its trends. It had no case like this one, so this counts as unchecked."], "vertical_ionisation_energy_eV": {"ωB97M-V": 11.96, "PBE0-D3(BJ)": 11.49, "r²SCAN-D4": 11.13, "B2GP-PLYP-D3(BJ)": 11.9, "CCSD(T)": 12.03}, "Hartree–Fock_orbitals_[binding_eV,kinetic_eV,electrons]": [[12.9, 24.7, 2, "moved to the ionisation energy"], [13.1, 25.0, 4], [13.6, 26.1, 6], [14.5, 41.7, 2], [15.1, 30.4, 2], [16.1, 35.2, 4], [18.4, 37.4, 2], [20.9, 33.6, 2], [30.1, 14.7, 4], [31.1, 13.7, 2], [37.2, 70.1, 2], [560.5, 794.5, 2]], "BEB_cross_section_Å²": {"12 eV": 0.00411, "15 eV": 0.912, "20 eV": 3.88, "30 eV": 8.19, "50 eV": 11.9, "70 eV": 12.8, "100 eV": 12.5, "200 eV": 9.92, "500 eV": 5.8, "1000 eV": 3.5}, "its_peak": {"eV": 76, "Å²": 12.8}, "BEB_rate_coefficient_for_Maxwellian_electrons_m³_per_s": {"kT = 2 eV": {"value": 1.2e-16, "with_the_methods'_highest_and_lowest_ionisation_energies": [1.2e-16, 1.5e-16]}, "kT = 3 eV": {"value": 1.5e-15, "with_the_methods'_highest_and_lowest_ionisation_energies": [1.5e-15, 1.7e-15]}, "kT = 5 eV": {"value": 1.3e-14, "with_the_methods'_highest_and_lowest_ionisation_energies": [1.3e-14, 1.4e-14]}, "kT = 10 eV": {"value": 7.9e-14, "with_the_methods'_highest_and_lowest_ionisation_energies": [7.9e-14, 8.2e-14]}}, "on_G₀W₀'s_levels": {"G₀W₀_levels_[binding_eV,kinetic_eV,electrons,make-up]": [[12.3, 25.4, 4, "98% Cl 3p"], [12.3, 33.2, 2, "79% Cl 3p, 20% O 2p"], [12.7, 32.6, 4, "76% Cl 3p, 22% O 2p"], [12.9, 24.0, 2, "96% Cl 3p"], [13.1, 35.8, 2, "63% Cl 3p, 36% O 2p"], [14.1, 38.4, 2, "50% Cl 3p, 37% O 2p"], [14.9, 28.9, 2, "56% Cl 3p, 21% O 2p"], [15.0, 25.5, 2, "62% Cl 3p"], [17.0, 38.2, 2, "38% O 2p, 29% Cl 3p"], [19.4, 30.9, 2, "36% O 2p, 21% Cl 3p"], [25.5, 14.9, 4, "86% Cl 3s"], [26.7, 14.4, 2, "74% Cl 3s"], [32.0, 69.5, 2, "70% O 2s"], [523.9, 793.8, 2, "100% O 1s", "DFT's"]], "BEB_cross_section_Å²": {"15 eV": 1.4, "20 eV": 4.81, "30 eV": 9.59, "50 eV": 13.6, "70 eV": 14.4, "100 eV": 13.9, "200 eV": 10.9, "500 eV": 6.35, "1000 eV": 3.83}, "its_peak": {"eV": 73, "Å²": 14.4}, "BEB_rate_coefficient_for_Maxwellian_electrons_m³_per_s": {"kT = 2 eV": 1.8e-16, "kT = 3 eV": 2e-15, "kT = 5 eV": 1.6e-14, "kT = 10 eV": 9.3e-14}, "agreement": "Its first level, at 12.18 eV, is 2% above ωB97M-V's vertical ionisation energy without its spin–orbit shift. Its peak is 12% above that on Hartree–Fock's levels, and its rate at kT = 3 eV is 33% above theirs."}, "in_ωB97M-V": {"dipole_moment_D": 1.35, "mean_polarisability_Å³": 11.1}, "atoms_in_ωB97X-D3(BJ)_Å": "Ge 0.000 0.000 0.000; Cl 0.573 -1.859 -0.796; Cl -0.657 1.286 -1.549; Cl 1.645 0.920 0.965; O -1.290 -0.323 1.133; H -1.638 0.472 1.550", "run_times": ["ωB97X-D3(BJ) relaxations of a neutral species, with its vibrations, and its single points in four functionals and with spin–orbit coupling, and its ions at that structure, its Hartree–Fock orbitals and its dipole in small fields, in PySCF (6 atoms): 613 s on 4 vCPUs (AMD EPYC).", "ωB97X-D3(BJ) single points of a neutral and its cation, with the neutral's Hartree–Fock orbitals and G0W0 levels, in PySCF (6 atoms): 91 s on 4 vCPUs (Intel Xeon)."]}